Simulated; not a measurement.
{"series": "H2* + F* → HF* + H* on Ru(0001)", "what_changes": "the layer that covers the face", "about": "These values are gathered from the members' own records, and the series may have further members that aren't given here. A pair of members is compared in the methods that have both. The methods disagree on it if two put it in opposite orders, each by more than any stated margin, and it's otherwise too close to tell if one is within that margin. Signs are counted likewise. A percentage is null where the mean size is within the margin. Agreement between methods doesn't show that they're right.", "quantities": [{"quantity": "the top above the reactants, in eV", "methods_and_checks": ["Plane-wave PAW DFT. rev-vdW-DF2 made the structures and vibrations, from starts that learned potentials proposed, and r²SCAN+rVV10, optB88-vdW and RPBE are single points on those structures. optB88-vdW is close kin to rev-vdW-DF2, so their agreement shows little. RPBE has no dispersion, so it binds large fragments too weakly, to the slab and to each other. A star marks what is adsorbed. Energies are electronic, with no zero-point energy unless they say so. PET-MAD ran with D3 dispersion. A covered cell keeps its whole layer, and no barrier to getting through that is counted. Against 15 barriers of small molecules on Ru, Rh, Ir and NiAl, derived from measurements (three are those of functionals that match molecular beams, one of them RPBE), the mean absolute error was 0.41 eV (46% of the mean size) in rev-vdW-DF2, 0.50 (55%) in r²SCAN+rVV10, 0.35 (39%) in optB88-vdW and 0.16 (18%) in RPBE. On average rev-vdW-DF2 put the 7 from the gas 0.56 eV (77%) too low, the 5 splittings on the surface 0.29 eV (31%) too low and the 3 recombinations 0.28 eV (22%) too high. In rev-vdW-DF2, 29 differences between them of over 0.2 eV (0.87 on average) were 58% off, and 86% had the right sign. So rev-vdW-DF2 missed our pass mark (0.2 eV and 25%, with differences under 50% off and 85% right in sign). RPBE met it. Trends between faces are barely tested. No measured case had a halogen, a precursor or a large ligand, or was on Mo or a silicide. That check is of clean faces. Among spectators only two values were checked, water's binding among O on Ru and CO's barrier to burning among O on Rh (with 0.44 of a layer, against the measured 0.5), and the mean absolute error was 0.18 eV (20% of the mean size) in rev-vdW-DF2, 0.33 (37%) in r²SCAN+rVV10, 0.18 (21%) in optB88-vdW and 0.27 (30%) in RPBE. These are too few for a pass."], "members": [{"member": "none", "rev-vdW-DF2": 0.42, "r²SCAN+rVV10": 0.52, "optB88-vdW": 0.42, "RPBE": 0.35}, {"member": "I*, 6 in the cell, or 5.9 a nm²", "note": "Its own record lists doubts.", "rev-vdW-DF2": 0.92, "r²SCAN+rVV10": 1.03, "optB88-vdW": 0.9, "RPBE": 0.91}, {"member": "F*, 12 in the cell, or 11.8 a nm²", "note": "Its own record lists doubts.", "rev-vdW-DF2": 0.63, "r²SCAN+rVV10": 0.33, "optB88-vdW": 0.73, "RPBE": 1.07}], "agreement": {"margin": 0.05, "all methods but RPBE": {"on_each_member's_sign": {"agree": 3, "disagree": 0}, "on_each_pair's_order": {"agree": 2, "disagree": 1}}, "all methods": {"on_each_member's_sign": {"agree": 3, "disagree": 0}, "on_each_pair's_order": {"agree": 1, "disagree": 2}}, "r²SCAN+rVV10 against rev-vdW-DF2": {"on_each_member's_sign": {"agree": 3, "disagree": 0}, "on_each_pair's_order": {"agree": 2, "disagree": 1}, "mean_difference": -0.03, "mean_absolute_difference_as_percent_of_the_mean_size": 25.9, "mean_absolute_difference_in_changes_between_members_as_percent_of_their_mean_size": 82.0}, "optB88-vdW against rev-vdW-DF2": {"on_each_member's_sign": {"agree": 3, "disagree": 0}, "on_each_pair's_order": {"agree": 3, "disagree": 0}, "mean_difference": 0.0267, "mean_absolute_difference_as_percent_of_the_mean_size": 6.1, "mean_absolute_difference_in_changes_between_members_as_percent_of_their_mean_size": 24.0}, "RPBE against rev-vdW-DF2": {"on_each_member's_sign": {"agree": 3, "disagree": 0}, "on_each_pair's_order": {"agree": 2, "disagree": 1}, "mean_difference": 0.12, "mean_absolute_difference_as_percent_of_the_mean_size": 26.4, "mean_absolute_difference_in_changes_between_members_as_percent_of_their_mean_size": 102.0}}}]}